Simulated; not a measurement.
{"formula": "Hf2NiAu3", "space_group": "P4mm", "property": "relaxed structure and formation energy", "method": {"name": "r²SCAN", "program": "our DFT code", "known_error": "On alloys and other crystals with few anions or none in our tests, it missed measured formation enthalpies by 0.05 eV per atom and volumes by 1.5% on average. Its competing phases and elements may have used any of our builds. Put on one zero, their energies agreed within 0.13 meV per atom in nine of ten, but about one magnetic run in fifty ended in another state."}, "notes": ["A learned potential took the relaxation's first steps, and DFT finished it. No distortion of lower symmetry was looked for, except any that an order of spins or orbitals brings, so the crystal may be unstable against one.", "The values with spin–orbit coupling rest on a further run, with no atom moved. All the others leave it out. In our tests on six compounds, our DFT code and VASP differed by 0.01 eV per atom on average in the coupling's effect on the formation energy.", "The hull is built from a list of measured and predicted phases of these elements, in the same method. Most of those were relaxed by a learned potential and then loosely by DFT, which in a few left the potential's cell as it was.", "In our tests the cohesive energies of 22 transition metals missed by 0.4 eV per atom on average, and a compound carries its elements' errors in proportion.", "The states at the Fermi level are averaged over about 0.1 eV.", "A label such as Hf1 counts that element's sites, in the structure's order.", "The formation energy is relative to hcp Hf, ferromagnetic fcc Ni and fcc Au.", "Our list of phases has no other structure of this formula, so none was compared."], "values": {"formation_energy_eV_per_atom": -0.586, "energy_above_hull_meV_per_atom": 0, "cohesive_energy_eV_per_atom": 5.19, "band_gap_eV": 0.0, "states_at_fermi_level_per_eV_per_atom": 0.22, "unenhanced_sommerfeld_coefficient_mJ_per_K2_per_mol_of_atoms": 0.53, "density_g_per_cm3": 16.13, "volume_Å3_per_atom": 17.27, "magnetic_order": "none", "formation_energy_with_spin_orbit_eV_per_atom": -0.619, "band_gap_with_spin_orbit_eV": 0.0, "states_at_fermi_level_with_spin_orbit_per_eV_per_atom": 0.22, "dimensions_of_bonding": 3, "is_polar": true, "nearest_neighbours_Å": {"Hf–Au": 2.68, "Ni–Au": 2.77, "Hf–Ni": 2.79}, "neighbours": {"Hf1": "1 Ni at 2.80 Å, 9 Au (4 at 2.84, 4 at 2.87 and 1 at 3.02 Å) and 4 Hf at 3.47 Å", "Hf2": "6 Au (1 at 2.68, 4 at 2.86 and 1 at 2.99 Å), 4 Ni at 2.79 Å and 4 Hf at 3.47 Å", "Ni": "5 Au (1 at 2.77 and 4 at 2.81 Å) and 5 Hf (4 at 2.79 and 1 at 2.80 Å)", "Au1": "1 Ni at 2.77 Å, 5 Hf (4 at 2.86 and 1 at 3.02 Å) and 4 Au at 2.89 Å", "Au2": "5 Hf (1 at 2.68 and 4 at 2.84 Å), 4 Ni at 2.81 Å and 1 Au at 2.92 Å", "Au3": "5 Hf (4 at 2.87 and 1 at 2.99 Å) and 5 Au (4 at 2.89 and 1 at 2.92 Å)"}, "shortest_distances_of_other_pairs_Å": {"Ni–Ni": 3.47}, "lowest_mixture_of_other_formulas": [{"formula": "HfAu2", "space_group": "I4/mmm", "share_of_atoms": 0.7, "formation_energy_eV_per_atom": -0.596, "structure_is_from": "the Materials Project"}, {"formula": "Hf2Ni2Au", "space_group": "P4/mbm", "share_of_atoms": 0.167, "formation_energy_eV_per_atom": -0.581, "structure_is_from": "OQMD"}, {"formula": "HfNi3", "space_group": "R-3m", "share_of_atoms": 0.133, "formation_energy_eV_per_atom": -0.498, "structure_is_from": "the Materials Project"}], "energy_above_that_mixture_meV_per_atom": -6}, "structure": {"cell": {"a": 3.473, "c": 8.591}, "sites": [["Hf", "1a", 0, 0, 0], ["Hf", "1b", 0.5, 0.5, 0.4794], ["Ni", "1a", 0, 0, 0.3263], ["Au", "1a", 0, 0, 0.649], ["Au", "1b", 0.5, 0.5, 0.1672], ["Au", "1b", 0.5, 0.5, 0.8272]], "relaxed_in": "r²SCAN", "before_relaxation": {"source": "a calculated one from the Open Quantum Materials Database", "space_group": "P4mm", "cell": {"a": 3.492, "c": 8.678}, "sites": [["Hf", "1a", 0, 0, 0], ["Hf", "1b", 0.5, 0.5, 0.4796], ["Ni", "1a", 0, 0, 0.3283], ["Au", "1a", 0, 0, 0.6491], ["Au", "1b", 0.5, 0.5, 0.1671], ["Au", "1b", 0.5, 0.5, 0.8276]]}}, "notes_on_the_results": {"notes": ["The relaxed crystal is itself among the listed phases, one from OQMD.", "No lower state came from starting with parallel or opposed spins."]}, "run_times": {"relaxation_and_ground_state": ["The learned potential PET-OMat, first guess at the structure, which DFT may not use (6 atoms): 12 s on 4 vCPUs (Intel Xeon).", "Our DFT code, r²SCAN single point, 12 runs: from 9 s (6 atoms, 294 k-points, light settings) to 48 s (12 atoms, 144 k-points, spin-polarised, light settings) on 4 vCPUs (AMD EPYC), summing to 4.4 min.", "Our DFT code, r²SCAN relaxation (6 atoms, 384 k-points, 5 steps): 31 s on 4 vCPUs (AMD EPYC).", "Our DFT code, r²SCAN single point with band energies (6 atoms, 432 k-points, bands at 205 k-points): 30 s on 4 vCPUs (AMD EPYC).", "Our DFT code, r²SCAN single point with density of states (6 atoms, 216 k-points, 1,728-point k-mesh for the density of states): 19 s on 4 vCPUs (AMD EPYC).", "Our DFT code, r²SCAN+SOC single point with density of states (6 atoms, 216 k-points, 1,728-point k-mesh for the density of states): 22 s on 16 vCPUs (AMD EPYC).", "Together these used 30 vCPU-minutes."]}}